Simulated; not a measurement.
{"formula": "CoIr2Ga3", "space_group": "P4/mmm", "property": "plasma frequency and Fermi velocity", "method": {"name": "r²SCAN", "program": "The DFT code and BoltzTraP2 26.3.1", "known_error": "In our tests on 28 metals, its plasma frequencies missed the measured ones by 13% in the median and were mostly too high, most of all in the magnets Fe and FeSn, at 1.7 and 2.6 times the measured."}, "notes": ["BoltzTraP2 interpolated the bands from 15525 irreducible k-points. The sums over the Fermi surface are at 300 K, without spin–orbit coupling. The plasma frequency is Drude's, unscreened. All electrons are taken to have one mean free path λ, which isn't calculated. Correlations that make electrons heavier are left out.", "These are the figures of the magnetic order that is given, and can change much with that order.", "The remaining notes are on the crystal's structure and ground state.", "r²SCAN puts the magnetic metals Cr, Fe and Co too low in energy beside many of their compounds, so one that has been made can seem unstable, most of all where that element is among its competing phases.", "r²SCAN can give a metal moments that are too large, or that the real one lacks, and can choose the wrong order."], "caution": "The crystal's structure or ground state is in some doubt; see the notes after the results.", "values": {"plasma_frequency_eV": 4.39, "rms_fermi_velocity_1e5_m_per_s": 6.48, "resistivity_times_mean_free_path_1e-16_ohm_m2": 17.8, "lowest_plasma_frequency_eV": 2.76, "highest_plasma_frequency_eV": 5.01, "resistivity_times_mean_free_path_along_best_axis_1e-16_ohm_m2": 13.6, "resistivity_times_mean_free_path_along_worst_axis_1e-16_ohm_m2": 45.8}, "structure": {"cell": {"a": 2.966, "c": 8.985}, "sites": [["Co", "1a", 0, 0, 0], ["Ir", "2g", 0, 0, 0.3279], ["Ga", "1d", 0.5, 0.5, 0.5], ["Ga", "2h", 0.5, 0.5, 0.1511]], "relaxed_in": "r²SCAN", "starting_structure": "a calculated one from the Alexandria database"}, "ground_state": {"method": "r²SCAN", "program": "dft", "energy_above_hull_meV_per_atom": 53, "magnetic_order": "antiferromagnetic", "kind_of_order_is_decided_in_this_method": false}, "notes_on_the_results": {"notes": ["The plasma frequency is 5.01 eV in the ab plane and 2.76 along c, with a root mean square of 4.39. On their own k-mesh, these sums have 0.23 states per eV and atom at the Fermi level.", "The resistivity times λ is 13.6 × 10⁻¹⁶ Ω m² in the ab plane and 45.8 along c, with a harmonic mean of 17.8.", "The remaining notes are on the crystal's structure and ground state.", "The magnetic order is undecided, since the lowest states are too close to rank with confidence."]}, "run_times": {"this_property": ["r²SCAN single point with band energies, 49 runs (12 atoms, 576 k-points, spin-polarised): from 18 s (bands at 63 k-points) to 53 s (bands at 621 k-points) on 16 vCPUs, summing to 28 min.", "BoltzTraP2, band interpolation and Boltzmann transport, 5 runs (12 atoms, 20 bands): from 11 s (155 irreducible k-points) to 51 s (2,112 irreducible k-points) on 4 vCPUs (AMD EPYC), summing to 1.8 min.", "BoltzTraP2, band interpolation and Boltzmann transport, 2 runs (12 atoms, 20 bands): 3.0 min (5,648 irreducible k-points) and 29 min (15,525 irreducible k-points) on 32 vCPUs (AMD EPYC).", "Together these used 25 vCPU-hours."]}}